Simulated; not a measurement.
{"formula": "CaGe2O5", "space_group": "Pbam", "property": "Raman spectrum", "method": {"name": "harmonic modes at Γ, from force constants, Born charges and Raman tensors by perturbation theory in r²SCAN, with Placzek's formula for a powder's areas at 532 nm and 300 K, off resonance", "program": "The DFT code, with our own scripts for the modes, their symmetries and their areas", "known_error": "In our tests on 40 insulators, half of 110 measured Raman lines were met within 1.4%, and nine in ten within 7%; the line of largest area was the one that is measured strongest in 8 of 10 crystals (whose spectra we took from memory), and no efficiency was set against a measured one."}, "notes": ["Strongest means of largest area. Widths aren't calculated, and a narrow line may stand taller.", "Only a few kinds of bond are examined in naming a mode's motion, so it may also stretch others.", "The remaining notes are on the crystal's structure and ground state.", "The measured crystal that matches it was made under high pressure, and may be only metastable at normal pressure.", "The gap in r²SCAN is typically 20 to 30% too narrow, by our tests."], "caution": "Some of these results are doubtful; see the notes after them.", "structure": {"cell": {"a": 7.314, "b": 8.294, "c": 5.722}, "sites": [["Ca", "4g", 0.1352, 0.3337, 0], ["Ge", "4e", 0, 0, 0.2466], ["Ge", "4h", 0.1086, 0.6458, 0.5], ["O", "4f", 0, 0.5, 0.2918], ["O", "4g", 0.1573, 0.0552, 0], ["O", "4h", 0.1567, 0.0719, 0.5], ["O", "8i", 0.1057, 0.7926, 0.2602]], "relaxed_in": "r²SCAN", "starting_structure": "a measured one from the Crystallography Open Database"}, "values": {"lines_allowed_by_symmetry": 48, "strongest_line_cm-1": 648, "strongest_line_percent_of_area": 30, "strongest_line_efficiency_1e-9_per_cm_per_sr": 66, "total_efficiency_1e-9_per_cm_per_sr": 220, "lines": [{"frequency_cm-1": 139, "symmetry": "B2g", "area_percent_of_strongest": "<1", "kinetic_energy_and_motion": "Ge 39%, Ca 31%, O 30%"}, {"frequency_cm-1": 150, "symmetry": "B3g", "area_percent_of_strongest": "<1", "kinetic_energy_and_motion": "Ge 63%, O 26%"}, {"frequency_cm-1": 185, "symmetry": "B3g", "area_percent_of_strongest": "<1", "kinetic_energy_and_motion": "O 58%, Ca 42%"}, {"frequency_cm-1": 188, "symmetry": "B2g", "area_percent_of_strongest": "<1", "kinetic_energy_and_motion": "Ge 67%, Ca 18%"}, {"frequency_cm-1": 190, "symmetry": "Ag", "area_percent_of_strongest": 17, "kinetic_energy_and_motion": "Ca 59%, O 24%, Ge 17%"}, {"frequency_cm-1": 196, "symmetry": "B2g", "area_percent_of_strongest": "<1", "kinetic_energy_and_motion": "Ge 88%"}, {"frequency_cm-1": 197, "symmetry": "B3g", "area_percent_of_strongest": "<1", "kinetic_energy_and_motion": "Ge 85%"}, {"frequency_cm-1": 206, "symmetry": "B1g", "area_percent_of_strongest": "<1", "kinetic_energy_and_motion": "O 58%, Ge 38%"}, {"frequency_cm-1": 225, "symmetry": "B1g", "area_percent_of_strongest": "<1", "kinetic_energy_and_motion": "Ca 50%, O 29%, Ge 20%"}, {"frequency_cm-1": 228, "symmetry": "Ag", "area_percent_of_strongest": 1, "kinetic_energy_and_motion": "Ca 67%, O 24%"}, {"frequency_cm-1": 249, "symmetry": "B3g", "area_percent_of_strongest": 9, "kinetic_energy_and_motion": "Ge 45%, O 30%, Ca 25%"}, {"frequency_cm-1": 253, "symmetry": "B3g", "area_percent_of_strongest": 2, "kinetic_energy_and_motion": "Ge 59%, O 27%"}, {"frequency_cm-1": 255, "symmetry": "B2g", "area_percent_of_strongest": "<1", "kinetic_energy_and_motion": "O 74%, Ge 21%"}, {"frequency_cm-1": 255, "symmetry": "Ag", "area_percent_of_strongest": 5, "kinetic_energy_and_motion": "Ge 85%"}, {"frequency_cm-1": 269, "symmetry": "Ag", "area_percent_of_strongest": 4, "kinetic_energy_and_motion": "O 54%, Ca 44%"}, {"frequency_cm-1": 276, "symmetry": "B1g", "area_percent_of_strongest": "<1", "kinetic_energy_and_motion": "Ca 83%"}, {"frequency_cm-1": 289, "symmetry": "B2g", "area_percent_of_strongest": 2, "kinetic_energy_and_motion": "Ca 42%, O 32%, Ge 26%"}, {"frequency_cm-1": 307, "symmetry": "B1g", "area_percent_of_strongest": "<1", "kinetic_energy_and_motion": "Ge 43%, Ca 32%, O 25%"}, {"frequency_cm-1": 308, "symmetry": "B3g", "area_percent_of_strongest": 3, "kinetic_energy_and_motion": "O 84%"}, {"frequency_cm-1": 315, "symmetry": "B2g", "area_percent_of_strongest": 19, "kinetic_energy_and_motion": "O 79%, Ge 19%"}, {"frequency_cm-1": 344, "symmetry": "B1g", "area_percent_of_strongest": "<1", "kinetic_energy_and_motion": "Ge 65%, O 22%"}, {"frequency_cm-1": 355, "symmetry": "Ag", "area_percent_of_strongest": 4, "kinetic_energy_and_motion": "Ge 67%, O 28%"}, {"frequency_cm-1": 386, "symmetry": "Ag", "area_percent_of_strongest": 5, "kinetic_energy_and_motion": "O 50%, Ge 44%"}, {"frequency_cm-1": 411, "symmetry": "Ag", "area_percent_of_strongest": 11, "kinetic_energy_and_motion": "Ge 54%, O 43%"}, {"frequency_cm-1": 416, "symmetry": "B1g", "area_percent_of_strongest": "<1", "kinetic_energy_and_motion": "Ge 78%"}, {"frequency_cm-1": 428, "symmetry": "B1g", "area_percent_of_strongest": 6, "kinetic_energy_and_motion": "O 84%, Ge 15%"}, {"frequency_cm-1": 432, "symmetry": "B3g", "area_percent_of_strongest": 1, "kinetic_energy_and_motion": "O 96%; stretches Ge–O"}, {"frequency_cm-1": 432, "symmetry": "B2g", "area_percent_of_strongest": "<1", "kinetic_energy_and_motion": "O 97%; stretches Ge–O"}, {"frequency_cm-1": 462, "symmetry": "B3g", "area_percent_of_strongest": 1, "kinetic_energy_and_motion": "O 77%, Ge 22%; stretches Ge–O"}, {"frequency_cm-1": 467, "symmetry": "Ag", "area_percent_of_strongest": 8, "kinetic_energy_and_motion": "O 91%"}, {"frequency_cm-1": 471, "symmetry": "B2g", "area_percent_of_strongest": 2, "kinetic_energy_and_motion": "O 76%, Ge 24%; stretches Ge–O"}, {"frequency_cm-1": 493, "symmetry": "Ag", "area_percent_of_strongest": 32, "kinetic_energy_and_motion": "O 96%; stretches Ge–O"}, {"frequency_cm-1": 499, "symmetry": "B1g", "area_percent_of_strongest": "<1", "kinetic_energy_and_motion": "O 91%"}, {"frequency_cm-1": 500, "symmetry": "B2g", "area_percent_of_strongest": "<1", "kinetic_energy_and_motion": "O 94%; stretches Ge–O"}, {"frequency_cm-1": 501, "symmetry": "B3g", "area_percent_of_strongest": "<1", "kinetic_energy_and_motion": "O 99%; stretches Ge–O"}, {"frequency_cm-1": 538, "symmetry": "B1g", "area_percent_of_strongest": "<1", "kinetic_energy_and_motion": "O 92%"}, {"frequency_cm-1": 561, "symmetry": "B2g", "area_percent_of_strongest": 2, "kinetic_energy_and_motion": "O 96%; stretches Ge–O"}, {"frequency_cm-1": 585, "symmetry": "B3g", "area_percent_of_strongest": "<1", "kinetic_energy_and_motion": "O 96%; stretches Ge–O"}, {"frequency_cm-1": 648, "symmetry": "Ag", "area_percent_of_strongest": 100, "kinetic_energy_and_motion": "O 93%; stretches Ge–O"}, {"frequency_cm-1": 661, "symmetry": "B1g", "area_percent_of_strongest": "<1", "kinetic_energy_and_motion": "O 97%; stretches Ge–O"}, {"frequency_cm-1": 692, "symmetry": "B3g", "area_percent_of_strongest": "<1", "kinetic_energy_and_motion": "O 95%; stretches Ge–O"}, {"frequency_cm-1": 696, "symmetry": "B2g", "area_percent_of_strongest": "<1", "kinetic_energy_and_motion": "O 95%; stretches Ge–O"}, {"frequency_cm-1": 702, "symmetry": "Ag", "area_percent_of_strongest": 21, "kinetic_energy_and_motion": "O 96%; stretches Ge–O"}, {"frequency_cm-1": 728, "symmetry": "B1g", "area_percent_of_strongest": 2, "kinetic_energy_and_motion": "O 98%; stretches Ge–O"}, {"frequency_cm-1": 733, "symmetry": "Ag", "area_percent_of_strongest": 66, "kinetic_energy_and_motion": "O 98%; stretches Ge–O"}, {"frequency_cm-1": 769, "symmetry": "B1g", "area_percent_of_strongest": "<1", "kinetic_energy_and_motion": "O 94%; stretches Ge–O"}, {"frequency_cm-1": 792, "symmetry": "Ag", "area_percent_of_strongest": 1, "kinetic_energy_and_motion": "O 97%; stretches Ge–O"}, {"frequency_cm-1": 793, "symmetry": "B1g", "area_percent_of_strongest": 2, "kinetic_energy_and_motion": "O 93%; stretches Ge–O"}], "optical_modes_by_where_symmetry_allows_them": {"Raman": "13Ag + 13B1g + 11B2g + 11B3g", "infrared": "8B1u + 14B2u + 14B3u", "neither Raman nor infrared": "9Au"}, "mean_electronic_permittivity": 3.64}, "ground_state": {"method": "r²SCAN", "program": "dft", "energy_above_hull_meV_per_atom": 0, "magnetic_order": "none"}, "notes_on_the_results": {"notes": ["The line at 733 cm⁻¹ is 66% as strong as the strongest, so the calculation's error could make them change places.", "In the vibration at 648 cm⁻¹, with the largest move of an atom taken as 0.1 Å, the first-order changes of length include −0.02 to +0.08 Å for Ge–O (1.82 to 1.94 Å long, and changing most at 1.88) and −0.03 to +0.01 Å for Ca–O (2.32 to 2.53 Å long, and changing most at 2.32).", "A separate calculation of its harmonic spectrum, by frozen waves, found no imaginary mode at its own wavevectors."]}, "run_times": {"this_property": ["r²SCAN DFPT Γ-point phonons, permittivity and Born charges with their ground state (32 atoms, 24 k-points, further k-points of its own for the field's response): 90 s on 16 vCPUs (AMD EPYC).", "r²SCAN DFPT Raman tensors and χ⁽²⁾ with their ground state (32 atoms, 18 k-points, 48-point k-mesh for the density and further k-points of its own for the field's response): 5.0 min on 16 vCPUs (AMD EPYC).", "Together these used 1.7 vCPU-hours."]}}